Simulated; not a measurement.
{"formula": "Fr2VI6", "space_group": "R-3m", "property": "Bader charges", "method": {"name": "r²SCAN+U+rVV10 (U = 1 eV on V), with Bader's analysis of the density", "program": "our DFT code", "known_error": "In our tests on over 100 crystals, our DFT code's and VASP's mean charges of an element differed by 0.01 e in the median, and by about 0.3 e at most, in perchlorates, where our DFT code's match a calculation with all the electrons."}, "notes": ["A Bader charge is not an oxidation state: in a salt it's usually smaller, and in an alloy it also counts how the atoms share the space.", "Our own script averages the atoms' charges, and gives any maximum of the density on a bond between two like atoms of a non-metal or metalloid to those atoms.", "Electrons between the atoms, as in an electride, count as an atom's unless the density has a maximum there.", "The values leave out spin–orbit coupling.", "The remaining notes are on the crystal's structure and ground state.", "Nearly all the compounds of Fr from which the hull is built are copies of like elements' compounds, so a missing competing phase is likelier than usual.", "r²SCAN+U+rVV10 can choose the wrong magnetic order, or give one to a crystal that really has none.", "With a U, an order of the d orbitals can distort a crystal far more than it really does."], "caution": "The crystal's structure or ground state is in some doubt; see the notes after the results.", "values": {"mean_charges_e": {"Fr": 0.83, "V": 1.45, "I": -0.52}, "mean_basin_volumes_Å3": {"Fr": 41.9, "V": 11.5, "I": 46.4}}, "structure": {"cell": {"a": 8.103, "c": 19.728}, "sites": [["Fr", "6c", 0, 0, 0.2494], ["V", "3a", 0, 0, 0], ["I", "18h", 0.162, 0.838, 0.0806]], "relaxed_in": "r²SCAN+U+rVV10 (U = 1 eV on V)", "starting_structure": "a guess, made by putting other elements into another crystal's structure, with its cell estimated from like compounds, by learned potentials and a fit to DFT's volumes"}, "ground_state": {"method": "r²SCAN+U+rVV10", "program": "our DFT code", "energy_above_hull_meV_per_atom": 54, "magnetic_order": "ferromagnetic", "kind_of_order_is_decided_in_this_method": false}, "notes_on_the_results": {"notes": ["The remaining notes are on the crystal's structure and ground state.", "The crystal's structure is within 0.1 Å of space group Fm-3m.", "The crystal's relaxation began in space group Fm-3m with 9 atoms in the primitive cell, and didn't keep that symmetry.", "The magnetic order is undecided, since the lowest states are too close to rank with confidence.", "The crystal comes out as a metal with its U, which suits insulators: a U favours moments, and an order of charges or orbitals that would open a gap can be missed.", "Spin–orbit coupling takes the ground state's density of states at the Fermi level from 1.20 to 0.90 per eV per atom. So large a change may come from a sharp peak, and is then unreliable."]}, "run_times": {"this_property": ["Our DFT code, r²SCAN+U+rVV10 single point with Bader charges (9 atoms, 6×6×6 k-mesh, spin-polarised): 2.9 min on 16 vCPUs (Intel Xeon)."]}}